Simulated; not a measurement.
{"formula": "NdMnGeH", "space_group": "P4/nmm", "property": "surface energy and work function", "of": {"face": "(0 0 1)", "termination": "half a plane of H, with Nd at 1.24 Å beneath it as cut"}, "method": {"name": "r²SCAN on a slab", "program": "our DFT code", "known_error": "In our r²SCAN tests on four faces of Fe and Ni, work functions were 0.25 to 1.0 eV too low, and Fe's mean surface energy matched measurement; other magnets' are untested."}, "notes": ["The slab was started in the crystal's magnetic order, and no other was tried at the face.", "The surface stress is rough: in our test on one face of a metal, it went from 0.8 to 1.9 N/m with the mesh and the thickness.", "The moments are sizes, for each element's outermost atoms, however deep those lie. Each is within a sphere whose radius is about 0.4 of its atom's shortest bond, so a change in that bond at the face changes the value by that alone.", "The cut leaves half of one plane on each side, and a face that ends in a whole plane can have very different values.", "The cut breaks 23.8 Nd–H (2.39 Å) and 23.8 Nd–Nd (3.81 Å) bonds per nm², for the two new faces together.", "The slab is bare and stoichiometric. A learned potential (PET-OMat) chose its cut and starting positions, from which r²SCAN relaxed it. A reconstruction may have been missed, and no other thickness was tried.", "The remaining notes are on the crystal's structure and ground state.", "Nd is calculated as trivalent, with its 4f electrons held in the core, so their moment and levels are left out. Its PAW file is pslibrary's, regenerated with an added f projector that was set by agreement with VASP.", "r²SCAN can give a metal moments that are too large, or that the real one lacks, and can choose the wrong order."], "caution": "The crystal's structure or ground state is in some doubt; see the notes after the results.", "structure": {"origin_choice": 2, "cell": {"a": 4.101, "c": 7.944}, "sites": [["Nd", "2c", 0.25, 0.25, 0.3443], ["Mn", "2a", 0.75, 0.25, 0], ["Ge", "2c", 0.25, 0.25, 0.8065], ["H", "2b", 0.75, 0.25, 0.5]], "relaxed_in": "r²SCAN", "starting_structure": "a calculated one from the Open Quantum Materials Database", "slab": {"atoms": 16, "thickness_A": 15.9, "surface_cell": {"a": 4.1, "b": 4.1, "gamma": 90.0}}}, "values": {"surface_energy_J_per_m2": 1.28, "work_function_eV": 3.39, "tensile_surface_stress_averaged_over_directions_N_per_m": 1.2, "outer_atoms_move_out_from_slab_middle_A": {"H": -0.14}, "moment_within_spheres_of_topmost_atoms_μB": {"Mn": 3.75}, "their_moment_within_spheres_in_the_crystal_μB": {"Mn": 3.73}}, "ground_state": {"method": "r²SCAN", "program": "our DFT code", "energy_above_hull_meV_per_atom": 0, "magnetic_order_without_4f_moments": "antiferromagnetic"}, "notes_on_the_results": {"notes": ["Another cut of this face gives 1.55 J/m², as the mean of its two sides.", "The remaining notes are on the crystal's structure and ground state.", "The ground state's bands, in r²SCAN, touch or overlap only slightly, and that functional can close a real gap."]}, "run_times": {"this_property": ["The learned potential PET-OMat, first guess at the structure, which DFT may not use (8 atoms): 7 s on 4 vCPUs (AMD EPYC).", "The learned potential PET-OMat, screening and relaxations of candidate slabs, 3 runs (at most 96 atoms): from 20 s (1 face) to 4.1 min (12 faces) on 16 vCPUs, summing to 4.8 min.", "Our DFT code, r²SCAN relaxation in a fixed cell, 4 runs (spin-polarised, cell with vacuum): from 28 s (16 atoms, 81 k-points, 4 steps) to 2.2 min (24 atoms, 45 k-points, 5 steps) on 16 vCPUs (AMD EPYC), summing to 5.2 min.", "Our DFT code, r²SCAN single point, 7 runs (spin-polarised): from 18 s (8 atoms, 1,764 k-points) to 2.6 min (24 atoms, 98 k-points, cell with vacuum) on 16 vCPUs (AMD EPYC), summing to 8.5 min.", "Together these used 4.9 vCPU-hours.", "These runs were for 4 cuts of its faces together."]}}